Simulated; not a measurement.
{"formula": "BaIn2GaGe", "space_group": "Imm2", "property": "plasma frequency and Fermi velocity", "method": {"name": "r²SCAN", "program": "The DFT code and BoltzTraP2 26.3.1", "known_error": "In our tests on 28 metals, its plasma frequencies missed the measured ones by 13% in the median and were mostly too high, most of all in the magnets Fe and FeSn, at 1.7 and 2.6 times the measured."}, "notes": ["BoltzTraP2 interpolated the bands from 258 irreducible k-points. The sums over the Fermi surface are at 300 K, without spin–orbit coupling. The plasma frequency is Drude's, unscreened. All electrons are taken to have one mean free path λ, which isn't calculated. Correlations that make electrons heavier are left out."], "structure": {"cell": {"a": 4.826, "b": 5.07, "c": 10.973}, "sites": [["Ba", "2a", 0, 0, 0], ["In", "2a", 0, 0, 0.3693], ["In", "2b", 0, 0.5, 0.2424], ["Ga", "2b", 0, 0.5, 0.732], ["Ge", "2a", 0, 0, 0.6167]], "relaxed_in": "r²SCAN", "starting_structure": "a calculated one from the Alexandria database"}, "values": {"plasma_frequency_eV": 4.24, "rms_fermi_velocity_1e5_m_per_s": 9.17, "resistivity_times_mean_free_path_1e-16_ohm_m2": 26.8, "lowest_plasma_frequency_eV": 1.73, "highest_plasma_frequency_eV": 5.59, "resistivity_times_mean_free_path_along_best_axis_1e-16_ohm_m2": 16.0, "resistivity_times_mean_free_path_along_worst_axis_1e-16_ohm_m2": 117}, "ground_state": {"method": "r²SCAN", "program": "dft", "energy_above_hull_meV_per_atom": 84, "magnetic_order": "none"}, "notes_on_the_results": {"notes": ["The plasma frequency is 5.59 eV along b, 4.45 along a and 1.73 along c, with a root mean square of 4.24. On their own k-mesh, these sums have 0.22 states per eV and atom at the Fermi level.", "The resistivity times λ is 16.0 × 10⁻¹⁶ Ω m² along b, 24.4 along a and 117 along c, with a harmonic mean of 26.8."]}, "run_times": {"this_property": ["r²SCAN single point with band energies, 2 runs (5 atoms, 320 k-points): 29 s (bands at 110 k-points) and 40 s (bands at 258 k-points) on 4 vCPUs (AMD EPYC).", "r²SCAN single point with band energies (5 atoms, 320 k-points, bands at 320 k-points): 10 s on 16 vCPUs (AMD EPYC).", "BoltzTraP2, band interpolation and Boltzmann transport, 2 runs (5 atoms, 4 bands): 7 s (110 irreducible k-points) and 9 s (258 irreducible k-points) on 4 vCPUs (Intel Xeon).", "Together these used 8.3 vCPU-minutes."]}}